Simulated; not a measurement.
{"formula": "MgPd9Te2", "space_group": "P4/mmm", "property": "electric field gradients and quadrupole couplings", "method": {"name": "r²SCAN", "program": "our DFT code", "known_error": "In our tests on 74 crystals, 83 quadrupole couplings of various elements lay typically 10% from the measured ones, and within 25% four times in five, though small ones can be far off."}, "notes": ["The gradients are for atoms at rest. Vzz is the tensor's principal value of largest size. A coupling is the size of eQVzz/h, for the isotope's tabulated quadrupole moment Q (Stone, IAEA, INDC(NDS)-0833, 2021). A site's number counts its element's sites in the structure's order.", "Spin–orbit coupling is left out, which can move the gradients at and beside Te. In our tests it moved some heavy elements' by next to nothing, and Bi's in Bi₂Se₃ by over half."], "caution": "Some of these results are doubtful; see the notes after them.", "values": {"sites": {"Mg": {"Vzz_1e21_V_per_m2": 0.2, "asymmetry": 0.0, "Vzz_axis": "along c", "isotope": "25Mg", "quadrupole_coupling_size_MHz": 0.976, "highest_NQR_line_MHz": 0.293}, "Pd1": {"Vzz_1e21_V_per_m2": -3.32, "asymmetry": 0.0, "isotope": "105Pd", "quadrupole_coupling_size_MHz": 52.9, "highest_NQR_line_MHz": 15.9}, "Pd2": {"Vzz_1e21_V_per_m2": -8.41, "asymmetry": 0.17, "isotope": "105Pd", "quadrupole_coupling_size_MHz": 134, "highest_NQR_line_MHz": 40.0}, "Pd3": {"Vzz_1e21_V_per_m2": -7.74, "asymmetry": 0.0, "isotope": "105Pd", "quadrupole_coupling_size_MHz": 123, "highest_NQR_line_MHz": 37.0}, "Pd4": {"Vzz_1e21_V_per_m2": -6.87, "asymmetry": 0.28, "isotope": "105Pd", "quadrupole_coupling_size_MHz": 110, "highest_NQR_line_MHz": 32.4}, "Te": {"Vzz_1e21_V_per_m2": 6.74, "asymmetry": 0.0}}}, "structure": {"cell": {"a": 4.031, "c": 11.967}, "sites": [["Mg", "1a", 0, 0, 0], ["Pd", "1c", 0.5, 0.5, 0], ["Pd", "2e", 0, 0.5, 0.5], ["Pd", "2h", 0.5, 0.5, 0.3364], ["Pd", "4i", 0, 0.5, 0.1622], ["Te", "2g", 0, 0, 0.3218]], "relaxed_in": "r²SCAN", "starting_structure": "a calculated one from the Alexandria database"}, "ground_state": {"method": "r²SCAN", "program": "our DFT code", "energy_above_hull_meV_per_atom": 88, "magnetic_order": "none"}, "notes_on_the_results": {"notes": ["At Mg, a coarser mesh of k-points changes the gradient by 5%.", "The gradient at Pd1, Pd2, Pd3 and Pd4 is what is left of large parts that cancel. In our repeats of gradients over 0.3 × 10²¹ V/m² that passed our other checks, our DFT code's and VASP's sizes differed by over a quarter at 3 of 36 sites of Pd and 12 of 55 of Pt.", "At Pd1, Pd2, Pd3, Pd4 and Te, a coarser mesh of k-points may change the gradient by up to a quarter, or by 0.04 × 10²¹ V/m² where it is small."]}, "run_times": {"this_property": ["Our DFT code, r²SCAN single point with electric field gradients (12 atoms, 968 k-points): 12 s on 16 vCPUs (AMD EPYC).", "Our DFT code, r²SCAN single point with electric field gradients (12 atoms, 432 k-points): 32 s on 4 vCPUs (Intel Xeon).", "Together these used 5.3 vCPU-minutes."]}}